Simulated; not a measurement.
{"formula": "MoSe2", "space_group": "P6_3/mmc", "property": "spin–orbit splittings at the band edges", "method": {"name": "r²SCAN with spin–orbit coupling", "program": "dft", "known_error": "In our tests on 11 semiconductors with no atom heavier than tellurium, r²SCAN's split-off energies were typically 5% under the measured ones (in Carrier and Wei, arXiv:cond-mat/0403409), while its gaps are usually too narrow, and its spin splittings have had only one test against measurement (Sakano et al., arXiv:1205.3005)."}, "notes": ["The bands, and so the gap, were made self-consistent with spin–orbit coupling, with no atom moved.", "The crystal has an inversion, which with time reversal keeps every level twofold, so no band's spins are split.", "Coordinates of k are in the reciprocal axes of the conventional cell.", "The remaining notes are on the crystal's structure and ground state.", "A real form can lie above another if it is made at high pressure or temperature. DFT can also misrank two forms, as r²SCAN puts rutile above anatase, and hcp Co above bcc."], "caution": "The crystal's structure or ground state is in some doubt; see the notes after the results.", "structure": {"cell": {"a": 3.309, "c": 13.226}, "sites": [["Mo", "2b", 0, 0, 0.25], ["Se", "4f", "1/3", "2/3", 0.1248]], "relaxed_in": "r²SCAN+rVV10", "starting_structure": "a calculated one from the Materials Project"}, "values": {"r²SCAN_gap_without_the_coupling_eV": 1.08, "r²SCAN_gap_with_the_coupling_eV": 1.07, "valence_top_at": "Γ", "conduction_bottom_at": "near k = (0.19, 0.19, 0)", "valence_spin_splitting_meV": 0, "valence_spin_splitting_coefficient_α_eV_Å": 0, "conduction_spin_splitting_meV": 0, "conduction_spin_splitting_coefficient_α_eV_Å": 0}, "measured": ["Measured: band gap 1.09 eV.", "Measured: band gap 1.1 eV (2H, indirect, bulk).", "Measured: band gap 1.09 eV (indirect)."], "ground_state": {"method": "r²SCAN+rVV10", "program": "dft", "energy_above_hull_meV_per_atom": 6, "magnetic_order": "none"}, "notes_on_the_results": {"notes": ["Without the coupling, neither edge is a threefold level that lies clear of the other bands, so no split-off energy is given.", "The remaining notes are on the crystal's structure and ground state.", "The crystal lies 6 meV per atom above another structure of this formula, one from the Materials Project in space group R3m.", "At its size, the gap in r²SCAN+rVV10 is typically 20 to 40% too narrow, by our tests, and can be under half the real one."]}, "run_times": {"this_property": ["r²SCAN single point, 2 runs (6 atoms): 2 s (98 k-points) and 4 s (363 k-points) on 4 vCPUs (AMD EPYC).", "r²SCAN single point with band energies, 3 runs (6 atoms, 98 k-points): from 3 s (bands at 9 k-points) to 11 s (bands at 70 k-points) on 4 vCPUs, summing to 20 s.", "r²SCAN+SOC single point with band energies (6 atoms, 98 k-points, with a search for the band edges): 35 s on 16 vCPUs (Intel Xeon).", "Together these used 11 vCPU-minutes."]}}